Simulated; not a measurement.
{"formula": "RbH2PO4", "space_group": "I-42d", "property": "relaxed structure and ground state", "method": {"name": "r²SCANh", "program": "dft", "in_general": "The crystal is relaxed with density functional theory in a plane-wave PAW code, using r²SCANh, a hybrid of r²SCAN with a tenth of exact exchange, with spin. DFT starts from a learned potential's guess (PET-MAD or PET-OMat) where that lies near the starting structure, and from the starting structure too where the guess goes far. A few collinear magnetic orders are tried wherever a moment survives, and the relaxation keeps the starting symmetry unless such an order lowers it. All this is at 0 K, for perfectly ordered crystals, without zero-point energy, spin–orbit coupling, a Hubbard U or long-range dispersion forces. Here r²SCAN relaxes each crystal first and searches its magnetic orders. r²SCANh then relaxes it again on a coarser k-mesh, and its energy is corrected to the usual mesh by the change that r²SCAN shows between the two. That leaves an error of about 2 meV per atom in an insulator, and up to 20 in a metal. Where both functionals give a crystal no moments and a gap of over 0.15 eV, and r²SCAN shows that the coarser mesh displaces its structure, that is corrected in the same way.", "caveats": ["In the real crystal, the H of each of the shortest hydrogen bonds lies in one of two places at random. Here it lies midway between them."]}, "structure": {"cell": {"a": 7.551, "c": 7.258}, "sites": [["Rb", "4a", 0, 0, 0], ["H", "8d", 0.3644, 0.25, 0.125], ["P", "4b", 0, 0, 0.5], ["O", "16e", 0.0918, 0.6401, 0.8709]], "relaxed_in": "r²SCANh", "starting_structure": "a calculated one from the Materials Project", "before_relaxation": {"space_group": "I-42d", "cell": {"a": 7.63, "c": 7.481}, "sites": [["Rb", "4a", 0, 0, 0], ["H", "8d", 0.3651, 0.25, 0.125], ["P", "4b", 0, 0, 0.5], ["O", "16e", 0.0918, 0.6406, 0.8681]]}}, "values": {"volume_Å3_per_atom": 12.93, "density_g_per_cm3": 2.93, "formation_energy_eV_per_atom": -1.964, "band_gap_eV": 7.1, "least_direct_gap_eV": 7.12, "magnetic_order": "none"}, "notes_on_the_results": {"notes": ["Relaxed RbH₂PO₄: space group I-42d, 16 atoms in the primitive cell, 12.93 Å³ per atom, 2.93 g/cm³", "Neighbours: Rb has 8 O (4 at 2.96 and 4 at 3.03 Å). H has 2 O at 1.20 Å (177° apart). P has 4 O at 1.54 Å. O has 1 H at 1.20 Å, 1 P at 1.54 Å and 2 Rb at 2.96 and 3.03 Å.", "Formation energy: −1.964 eV per atom, from bcc Rb (space group Im-3m), H₂ molecules, black P (space group Cmce; measured enthalpies start from red P or else from white P, which lies higher) and O₂ molecules.", "Magnetism: no moments.", "r²SCAN had relaxed the crystal to 13.00 Å³ per atom.", "Band gap (r²SCANh): 7.10 eV, indirect, from a point near k = (0.25, 0.25, 0) to Γ. At their nearest, the two edges' k-points lie 0.30 Å⁻¹ apart. The least direct gap is 7.12 eV, at Γ. On this structure r²SCAN's gap is 6.23 eV, and its least direct gap is 6.26 eV. Here k is in the reciprocal axes of the conventional cell."]}, "run_times": {"this_calculation": ["The learned potential PET-MAD, first guess at the structure, which DFT may not use (16 atoms): 11 s on 4 vCPUs (AMD EPYC).", "r²SCAN single point, 4 runs (16 atoms): from 3 s (3×3×3 k-mesh) to 17 s (192 k-points) on 4 vCPUs, summing to 42 s.", "r²SCAN relaxation (16 atoms, 45 k-points, 5 steps): 31 s on 4 vCPUs (Intel Xeon).", "r²SCANh relaxation (16 atoms, 3×3×3 k-mesh, 4 steps): 31 s on 16 vCPUs (AMD EPYC).", "r²SCAN single point with band energies, 2 runs (16 atoms, 45 k-points): 8 s (bands at 10 k-points) and 15 s (bands at 36 k-points) on 4 vCPUs (Intel Xeon).", "r²SCANh single point with band energies (16 atoms, 3×3×3 k-mesh, bands at 1 k-point): 16 s on 16 vCPUs (Intel Xeon).", "Together these used 20 vCPU-minutes."]}}